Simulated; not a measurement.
{"formula": "BaPdCuGe2", "space_group": "I-4m2", "property": "plasma frequency and Fermi velocity", "method": {"name": "r²SCAN", "program": "The DFT code and BoltzTraP2 26.3.1", "known_error": "In our tests on 28 metals, its plasma frequencies missed the measured ones by 13% in the median and were mostly too high, most of all in the magnets Fe and FeSn, at 1.7 and 2.6 times the measured."}, "notes": ["BoltzTraP2 interpolated the bands from 180 irreducible k-points. The sums over the Fermi surface are at 300 K, without spin–orbit coupling. The plasma frequency is Drude's, unscreened. All electrons are taken to have one mean free path λ, which isn't calculated. Correlations that make electrons heavier are left out."], "values": {"plasma_frequency_eV": 4.81, "rms_fermi_velocity_1e5_m_per_s": 5.8, "resistivity_times_mean_free_path_1e-16_ohm_m2": 13.2, "lowest_plasma_frequency_eV": 4.47, "highest_plasma_frequency_eV": 4.97, "resistivity_times_mean_free_path_along_best_axis_1e-16_ohm_m2": 11.4, "resistivity_times_mean_free_path_along_worst_axis_1e-16_ohm_m2": 19.2}, "structure": {"cell": {"a": 4.404, "c": 10.98}, "sites": [["Ba", "2a", 0, 0, 0], ["Pd", "2c", 0, 0.5, 0.25], ["Cu", "2d", 0, 0.5, 0.75], ["Ge", "4e", 0, 0, 0.3576]], "relaxed_in": "r²SCAN", "starting_structure": "a calculated one from the Alexandria database"}, "ground_state": {"method": "r²SCAN", "program": "dft", "energy_above_hull_meV_per_atom": 51, "magnetic_order": "none"}, "notes_on_the_results": {"notes": ["The plasma frequency is 4.97 eV in the ab plane and 4.47 along c, with a root mean square of 4.81. On their own k-mesh, these sums have 0.56 states per eV and atom at the Fermi level.", "The resistivity times λ is 11.4 × 10⁻¹⁶ Ω m² in the ab plane and 19.2 along c, with a harmonic mean of 13.2."]}, "run_times": {"this_property": ["r²SCAN single point with band energies, 3 runs (5 atoms, 400 k-points): from 19 s (bands at 89 k-points) to 37 s (bands at 320 k-points) on 4 vCPUs (AMD EPYC), summing to 79 s.", "BoltzTraP2, band interpolation and Boltzmann transport, 2 runs (5 atoms, 4 bands): 8 s (89 irreducible k-points) and 8 s (180 irreducible k-points) on 4 vCPUs (Intel Xeon).", "Together these used 6.3 vCPU-minutes."]}}